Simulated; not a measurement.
{"formula": "LaAgZn", "space_group": "Pnma", "property": "Bader charges", "method": {"name": "r²SCAN, with Bader's analysis of the density", "program": "our DFT code", "known_error": "In our tests on over 100 crystals, our DFT code's and VASP's mean charges of an element differed by 0.01 e in the median, and by about 0.3 e at most, in perchlorates, where our DFT code's match a calculation with all the electrons."}, "notes": ["A Bader charge is not an oxidation state: in a salt it's usually smaller, and in an alloy it also counts how the atoms share the space.", "Our own script averages the atoms' charges, and gives any maximum of the density on a bond between two like atoms of a non-metal or metalloid to those atoms.", "Electrons between the atoms, as in an electride, count as an atom's unless the density has a maximum there."], "caution": "The crystal's structure or ground state is in some doubt; see the notes after the results.", "structure": {"cell": {"a": 7.364, "b": 4.731, "c": 8.008}, "sites": [["La", "4c", 0.007, 0.25, 0.2158], ["Ag", "4c", 0.2917, 0.25, 0.9144], ["Zn", "4c", 0.1973, 0.25, 0.582]], "relaxed_in": "r²SCAN", "starting_structure": "a calculated one from the Alexandria database"}, "values": {"mean_charges_e": {"La": 1.38, "Ag": -0.96, "Zn": -0.42}, "mean_basin_volumes_Å3": {"La": 23.9, "Ag": 25.5, "Zn": 20.4}}, "ground_state": {"method": "r²SCAN", "program": "our DFT code", "energy_above_hull_meV_per_atom": 6, "magnetic_order": "none"}, "notes_on_the_results": {"notes": ["The remaining notes are on the crystal's structure and ground state.", "The crystal lies 6 meV per atom above another structure of this formula, one built by analogy with a form of CeAgGa, in space group Imm2."]}, "run_times": {"this_property": ["Our DFT code, r²SCAN single point with Bader charges (12 atoms, 320 k-points): 24 s on 16 vCPUs (Intel Xeon)."]}}